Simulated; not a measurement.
{"material": "amorphous Si₅₈La₂₅Al₁₇ oxynitride with 45% N", "nominal_atomic_percent": {"Al": 6.91, "La": 10.16, "N": 26.72, "O": 32.65, "Si": 23.57}, "how_its_cells_were_made": "The learned potential PET-MAD-S 1.6 cooled 6 melts of about 100 atoms (starting temperature 3800 to 4200 K) at 84 to 93 K/ps, with its pressure corrected to DFT's, to 45% of their starting temperature, and then to 300 K in a few ps. VASP, in r²SCAN+rVV10 without spin, then relaxed each glass's atoms and volume at 0 K. Springs kept the hot anions from pairing. So fast a quench leaves more disorder than a real glass has, and the composition may really crystallise or unmix.", "cell": "Number 4 of 6. One cell's values scatter about the glass's.", "atoms_in_the_cell": {"Al": 7, "La": 11, "N": 28, "O": 33, "Si": 24}, "structure": {"method": "A learned potential's quench, last relaxed in r²SCAN+rVV10 by our DFT code.", "cubic_cell_side_angstrom": 10.898, "positions_angstrom": {"Al": [[1.75, 3.4, 9.82], [10.54, 6.38, 0.65], [9.69, 6.45, 3.65], [1.75, 2.59, 7.12], [10.3, 10.89, 4.53], [7.09, 2.23, 8.62], [7.6, 9.0, 8.41]], "La": [[7.01, 5.94, 7.8], [5.33, 3.75, 10.82], [1.8, 9.15, 8.49], [2.69, 0.16, 5.44], [10.52, 5.9, 7.96], [4.22, 7.0, 3.47], [5.4, 7.77, 10.79], [7.69, 2.31, 3.17], [8.24, 8.95, 2.3], [10.24, 1.3, 8.6], [1.42, 8.97, 1.69]], "N": [[8.05, 9.17, 10.25], [1.38, 6.21, 1.49], [6.97, 0.69, 4.91], [10.17, 10.06, 0.88], [5.01, 0.05, 3.15], [9.26, 10.29, 5.99], [4.58, 3.94, 5.4], [3.97, 10.47, 8.44], [10.16, 4.58, 0.33], [8.41, 7.85, 7.34], [3.29, 0.61, 1.49], [8.69, 6.0, 9.48], [8.68, 7.72, 4.57], [6.75, 7.04, 2.65], [9.66, 2.15, 1.48], [4.81, 9.98, 5.87], [3.64, 2.02, 7.2], [8.23, 1.91, 7.14], [9.68, 2.61, 4.91], [0.69, 3.38, 8.41], [6.17, 6.28, 5.31], [1.69, 3.24, 5.38], [3.08, 2.08, 9.89], [7.24, 4.9, 0.8], [5.72, 10.15, 0.34], [0.49, 3.86, 2.91], [2.92, 5.06, 3.55], [0.53, 6.48, 4.21]], "O": [[2.8, 7.65, 10.57], [1.25, 2.59, 0.52], [2.14, 6.76, 8.1], [8.59, 5.09, 3.23], [9.74, 7.19, 1.99], [2.57, 5.04, 10.11], [7.83, 0.83, 9.62], [10.76, 7.83, 10.46], [6.92, 10.46, 7.46], [8.95, 4.61, 6.86], [9.23, 0.16, 3.16], [2.36, 8.26, 3.76], [5.51, 1.73, 9.26], [3.4, 4.5, 7.7], [5.83, 8.51, 8.34], [4.02, 8.76, 1.72], [1.14, 0.86, 7.17], [7.75, 3.46, 9.7], [0.21, 9.35, 4.06], [3.43, 2.27, 3.72], [10.37, 9.85, 8.95], [7.23, 3.62, 5.26], [5.95, 3.64, 7.74], [0.71, 1.13, 4.06], [5.37, 2.42, 1.8], [1.99, 8.95, 6.09], [4.77, 6.07, 9.16], [4.19, 5.92, 1.07], [10.77, 7.89, 6.23], [6.08, 4.53, 3.2], [7.83, 0.35, 1.25], [1.59, 10.74, 10.54], [6.41, 8.92, 4.17]], "Si": [[4.51, 3.46, 7.02], [5.23, 9.85, 7.48], [7.24, 5.45, 2.37], [9.5, 0.54, 1.56], [10.78, 3.35, 1.38], [0.37, 2.76, 4.34], [8.51, 4.71, 10.53], [3.26, 5.77, 8.66], [8.64, 3.23, 6.07], [9.25, 8.51, 6.05], [9.82, 9.21, 10.33], [6.02, 4.64, 4.85], [2.71, 6.23, 0.47], [1.05, 8.12, 4.9], [5.82, 10.42, 4.6], [4.03, 1.25, 8.7], [4.59, 10.27, 1.58], [7.24, 10.69, 10.71], [7.03, 7.39, 4.37], [3.1, 3.72, 4.51], [1.34, 5.42, 3.11], [7.89, 0.41, 6.29], [2.32, 1.15, 0.19], [4.29, 1.53, 2.59]]}}, "density": {"method": "The volume that VASP's r²SCAN+rVV10 gave after the learned potential's quench.", "known_error": "It was 4% from the measured density (root mean square) in 45 oxide glasses and dense films.", "g_per_cm3": 4.25}, "thermal_conductivity": {"method": "Calculated by the harmonic theory of Allen and Feldman, in r²SCAN+rVV10 without spin, by our plane-wave PAW DFT code. That relaxed the cell's atoms again at its volume, to 0.003 eV/Å, and found its force constants by perturbation theory, at 500 eV and Γ. They were interpolated to 4×4×4 wavevectors, with the long-ranged forces of the Born charges. A mode's diffusivity sums its couplings to the others by the heat flux, and we gave that sum's delta function a Gaussian's standard deviation of 1.4 meV, which is four spacings of the lower half of the modes. The modes have Bose–Einstein statistics, and the structure is frozen at every temperature. Anharmonicity, the long free paths of sound waves, any electrons' heat and a film's interfaces are left out.", "known_error": "It usually reads low, and it failed its check on films. For about 55 bulk oxide glasses at room temperature, it gave a median 0.8 of the measured value, and 0.65 to 1.1 for eight in ten. About a quarter of those were measured as diffusivities, which we multiplied by our own heat capacities. For 19 oxide and nitride films the median was 0.8 too, but that range was 0.5 to 1.6, and it predicted the changes between one laboratory's films no better than assuming none. In–Zn and In–Ga–Zn oxides read 0.45 to 0.75, and no oxide of Hf or Zr could be checked. Other temperatures are nearly unchecked, and the cold values can be much lower still, as Si₃N₄'s was at 100 K.", "at_300_k_w_per_m_k": 0.893, "along_x_y_and_z_at_300_k_w_per_m_k": [0.905, 0.861, 0.912], "by_temperature_w_per_m_k": {"100 K": 0.383, "150 K": 0.573, "200 K": 0.714, "250 K": 0.817, "300 K": 0.893, "400 K": 0.992, "500 K": 1.05, "600 K": 1.09}}, "dielectric_response": {"method": "Perturbation theory in r²SCAN+rVV10 by our DFT code, on a shifted 2×2×2 mesh, with the ions' part from the harmonic modes at Γ. One soft mode can dominate that part in a cell.", "known_error": "These weren't themselves checked against measurements. In 356 oxide cells both constants were a median 2% above those of a method in VASP, whose static constant erred by about 25% against measured oxides. That one was 1.6 to 1.8 times too high for five of nine films with much La or Zr, and only 0.4 to 0.6 of the four highest measured constants, those of Nb₂O₅, SrTa₂O₆, LaLuO₃ and a bismuth borate.", "electronic_dielectric_constant": 3.91, "static_dielectric_constant": 16.8, "mean_born_charges_e": {"Al": 2.76, "La": 4.05, "N": -2.49, "O": -2.18, "Si": 3.24}}, "run_times": ["r²SCAN+rVV10 relaxation, perturbation theory with a field and Allen–Feldman sums in our DFT code (103 atoms): 721 s on 16 vCPUs (AMD EPYC)."]}